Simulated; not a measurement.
{"film": "amorphous InGaZnO₄ of low density (5.24 g/cm³)", "defect": "one H in an oxygen vacancy", "series": "Single H atoms in oxygen vacancies in amorphous InGaZnO₄ of low density (5.24 g/cm³), from site to site", "method": "Plane-wave PAW DFT in our DFT code, at the one k-point (¼, ¼, ¼) and at the film's own fixed lattice. r²SCAN found the structures, with the middle of a smooth cutoff at 330 eV in the searches and then at 540 eV. HSE06, DD-PBE0 and HISS are single points at those structures, at 510 eV. DD-PBE0 has 1/ε∞ = 0.307 of exact exchange, by the film's calculated ε∞, and HISS is a double range-separated hybrid. An even number of electrons was relaxed without spin, and then tested for a lower magnetic state in r²SCAN, but in the hybrids only at saddles with a narrow gap. \"HSE06, relaxed\" is no single point, but has each structure converged again in HSE06. At each charge DFT relaxed starting structures about the site, and for a full shell that stayed there a learned potential proposed more. The lowest form at the site was taken, which needn't be the lowest in the cell. Where hops were searched, it then settled, step by step, into any lower minimum that it reaches with its electrons kept, either over less than 0.2 eV or, if that minimum is no hop away, by a way no higher than its lowest hop. Values are for the settled form unless they say otherwise. Only forms with the H on metal were searched, and a hydroxyl beside trapped electrons may lie lower. Further electrons count as the defect's if a metal within 4.2 Å of the H has a good share of them, so their trap may be a new bond beside it. Some starts at −1 moved metals or an O by 1 to 3 Å to make room for one, and how fast such a form arises is unknown. The learned potential followed up only the first round of those starts, and only where that gave a new or lower form. A formation energy has the Fermi level at the conduction edge, counts O from ½O₂ and H from ½H₂ at rest, and has Kumagai and Oba's correction for a charge's images. A level (q/q′) is the Fermi level at which those charges tie. Levels are counted from the same method's conduction edge in the perfect cell, with its atoms at rest, so a negative one is in the gap and a positive one in the band. That edge is at Γ, from a 2×2×2 mesh. Electrons that spread over more than a quarter of the atoms are the band's, and give no value. Atoms' shares and charges, lengths and harmonic wavenumbers are r²SCAN's. A free energy adds the ideal gas and three modes for each atom that comes or goes, and no other change in the film's vibrations or edges. To see whether the glass itself had relaxed, each full shell's form was undone, with any missing O put back in the best of up to 25 holes. A form one hop away wasn't, and may include such a gain. It's the end of one of the lowest few hops, and others may end lower. In, Ga and Zn count as bonded to O within 2.65, 2.35 and 2.5 Å, and to H within 2.45, 2.2 and 2.25. A bond to O is broken or made if it passes that by 0.15 Å on both sides. Coordinates are in Å from the O, the vacant site, the H or the middle of two H.", "film's_making": "The film is modelled by 8 cubic, periodic and stoichiometric cells of 168 atoms, with no surface and no hydrogen of their own. A learned potential cooled each from a melt, at 10 K/ps from 1,900 to 700 K, in a swollen box that it then released, which left it less dense, with wider voids. r²SCAN relaxed the cells to zero pressure, though a cube keeps a shear stress of about 1 GPa, and aged them: it put a vacancy (neutral, and +2) or a proton at each O, or a hydride beside each metal atom, relaxed, undid that and relaxed again, and kept any form that was over 0.04 eV lower with no O–O or metal–metal bond. A wider search can still find lower ones. A sputtered or ALD film isn't made so, and its structure may differ.", "known_errors": "At 34 sites r²SCAN's search was repeated with twice the effort and another seed. Of their 60 forms, 49 kept their energy within 0.05 eV. Seven came out lower, by up to 0.4 eV (about 30% of r²SCAN's gap), and four higher, by up to 0.75. Forms in five compositions were relaxed again in cells eight times as large, in r²SCAN at the lower cutoff and with no new search. Some bare vacancies then gave their electrons to the band, and fell by 0.4 to 1.5 eV (30% of r²SCAN's gap or more), so the small cell can hold forms that a film wouldn't. They were all three neutral ones whose filled level lay within 0.3 eV of the conduction edge, three of 13 from there to 0.7, and seven of nine at +1 within 0.6, but none of 13 deeper forms. With electrons kept at the defect, 39 levels moved by 0.05 eV (root mean square; 4% of that gap), and 81 formation energies by 0.06, but 20 others, in which more than five atoms move over 0.5 Å, by 0.18 (15%). At the same structures, 16 r²SCAN levels differed in VASP by 0.04 eV, and 40 formation energies by 0.07 (root mean squares; 3 and 5% of the gap). From each method's conduction edge, 29 levels lay on average 0.57 eV higher in r²SCAN than in the RPA with G₀W₀'s edge, and 0.40 higher in HSE06 (19 and 14% of G₀W₀'s gap). DD-PBE0's and HISS's differed from the RPA's by 2 and 5% of it (root mean squares), though their gaps are 17% wider. Those tests were made before starts that rearrange the film were added at −1. With about twice the starts, that form's energy then stayed within 0.05 eV at 11 of 16 sites, fell at two, by up to 0.7 eV (about half of r²SCAN's gap), and rose at three, by up to 0.5. In cells eight times as large, 20 forms with two electrons trapped beside one H were relaxed again too. Five of the nine whose filled level lay over r²SCAN's conduction edge or within 0.3 eV of it gave them to the band, but none of 11 deeper ones. With their electrons kept, their levels moved by 0.05 eV (root mean square; 3% of r²SCAN's gap). ", "lab_check": "We found no measured thermodynamic level or formation energy of this defect in an amorphous film, so those and their trends with composition are unchecked. In crystalline ZnO, r²SCAN makes H on an O site a shallow donor, as is observed. Five of hydrogen's harmonic wavenumbers in crystalline ZnO and In₂O₃ were 5.3% from measured ones in r²SCAN (root mean square, with the stretches' anharmonicity taken out), which just misses our bar of 5%. This defect's two were 8% low and 5% high. HSE06's gap of amorphous InGaZnO₄ is 21% under measured ones, and DD-PBE0's and HISS's are 8 to 9% over.", "cell": {"atoms": "In24 Ga24 Zn24 O96", "side_Å": 13.19, "film's_density_g/cm³": 5.24}, "site": "cell 5, site 151 (Ga2Zn), an O that was chosen at random, apart from its cell's others", "that_O_in_the_perfect_film": {"its_metals_(and_how_many_O_each_has)": "Ga at 1.84 Å (4 O), Ga at 1.84 Å (5 O), Zn at 2.04 Å (4 O)", "Bader_charge_e": -1.31, "electron's_potential_energy_over_the_mean_at_O_eV": -0.25, "atoms_within_3.5_Å_xyz": "O 0.00 0.00 0.00; Ga -1.57 0.28 -0.92; Ga 0.51 0.48 1.71; Zn 1.32 0.37 -1.51; O 0.45 2.12 -1.95; O -2.10 2.00 -0.76; O -0.08 2.52 1.70; O 1.37 -1.33 -2.41; O 1.32 -1.24 2.51; O -1.48 -0.46 -2.68; O -0.89 0.15 3.01; O -3.08 -0.73 -0.54; O 2.28 1.17 2.03; In -0.55 3.35 -0.38; O 3.02 1.21 -1.26; O -0.48 -3.38 0.69"}, "cell's_gap_eV": {"r²SCAN": 1.35, "HSE06": 2.49, "DD-PBE0": 3.74, "HISS": 3.38, "HSE06, relaxed": 2.54}, "calculated_static_permittivity_in_the_correction": 10.0, "charges": [{"charge": "+1", "starting_structures": "28", "hydrogen_is": "H on metal", "hydrogen": [{"nearest_O_Å": 2.608, "its_metals": "Ga at 1.58 Å (3 O)", "Bader_charge_e": -0.42}], "from_the_chosen_site_Å": 0.22, "film's_change": {"furthest_move": "O by 0.72 Å", "move_over_0.5_Å": "1 O and 1 Zn", "bonds_broken": "1 In–O, 1 Ga–O and 1 Zn–O", "bonds_made": "1 Ga–O"}, "atoms_within_3.5_Å_xyz": "H 0.00 0.00 0.00; Ga 0.64 0.09 1.44; Ga -1.47 0.53 -1.56; O 0.08 1.50 -2.13; O -0.78 0.16 2.74; Zn 1.61 0.35 -2.36; O -2.08 2.06 -0.76; O 1.34 -1.41 2.33; O 2.20 1.10 1.78; O -2.92 -0.54 -0.96; O 3.03 -1.33 0.02; O 1.38 -1.47 -2.68; O -0.16 2.97 1.58; O -0.50 -3.39 0.40; O -1.49 -0.61 -3.10", "H's_wavenumbers_cm⁻¹": [1771, 625, 604], "formation_energy_eV": {"r²SCAN": 3.74, "HSE06": 3.8, "DD-PBE0": 4.35, "HISS": 4.33, "HSE06, relaxed": 3.83}, "of_which_the_images'_correction_in_r²SCAN_eV": 0.13, "a_lower_form_one_hop_away": {"hop": "from H on metal to a hydroxyl", "barrier_in_r²SCAN_eV": 1.31, "formation_energy_eV": {"r²SCAN": 3.38, "HSE06": 3.44, "DD-PBE0": 4.09, "HISS": 4.23, "HSE06, relaxed": 3.45}}, "to_add_for_a_free_energy_eV": {"for its H, against 0.05 bar of H₂": {"100 °C": 0.3}, "note": "Those two gases can't be in equilibrium together. In H₂, water sets a far lower potential for O, which wasn't calculated."}}, {"charge": "0", "starting_structures": "6, of which 4 gave electrons to the conduction band", "hydrogen_is": "H on metal", "hydrogen": [{"nearest_O_Å": 2.829, "its_metals": "Ga at 1.59 Å (4 O)", "Bader_charge_e": -0.43}], "trapped_electrons": {"of_the_highest_filled_level": "Ga with 3 O has 35% (and gains 0.60 e)"}, "from_the_chosen_site_Å": 1.07, "film's_change": {"furthest_move": "O by 1.14 Å", "move_over_0.5_Å": "2 O", "bonds_broken": "1 In–O and 1 Ga–O", "bonds_made": "1 In–O and 1 Ga–O"}, "trapped_electrons'_Kohn–Sham_level_eV": {"r²SCAN": -0.16, "HSE06": -0.65, "DD-PBE0": -1.73, "HISS": -1.22, "HSE06, relaxed": -0.77}, "formation_energy_eV": {"r²SCAN": 4.83, "HSE06": 4.75, "DD-PBE0": 4.82, "HISS": 5.03, "HSE06, relaxed": 4.76}}, {"charge": "−1", "starting_structures": "62, of which 29 gave electrons to the conduction band, 5 trapped their charge elsewhere in the film and 2 went to another place or bonding", "hydrogen_is": "H on metal", "hydrogen": [{"nearest_O_Å": 2.697, "its_metals": "Ga at 1.57 Å (4 O)", "Bader_charge_e": -0.45}], "trapped_electrons": {"of_the_highest_filled_level": "Ga with 3 O has 28% (and gains 0.91 e), Zn with 3 O has 16% (and gains 0.31 e)", "closest_of_those_metals": "Ga–Zn at 2.47 Å, against 3.32 in the perfect film"}, "from_the_chosen_site_Å": 1.68, "film's_change": {"furthest_move": "O by 1.40 Å", "move_over_0.5_Å": "6 O, 1 Zn and 1 Ga", "bonds_broken": "1 In–O and 1 Ga–O", "bonds_made": "1 In–O and 1 Ga–O"}, "atoms_within_3.5_Å_xyz": "H 0.00 0.00 0.00; Ga -0.28 1.18 -1.00; O -2.06 0.75 -1.57; O -0.82 2.67 0.07; O -0.05 0.09 -2.80; O 1.02 -2.60 0.68; Ga 2.27 0.88 1.58; Ga -0.80 -2.52 1.21; O -0.70 -1.27 2.53; Zn 2.60 1.04 -0.86; In -1.41 -1.46 -2.12; O -1.79 -2.34 -0.31; In -1.35 0.73 2.58; O 1.19 2.33 -1.56; O 0.82 0.95 2.99; O 2.72 -0.56 -2.04", "H's_wavenumbers_cm⁻¹": [1860, 705, 590], "trapped_electrons'_Kohn–Sham_level_eV": {"r²SCAN": -0.32, "HSE06": -0.95, "DD-PBE0": -2.04, "HISS": -1.5, "HSE06, relaxed": -0.97}, "formation_energy_eV": {"r²SCAN": 4.89, "HSE06": 4.59, "DD-PBE0": 4.16, "HISS": 4.59, "HSE06, relaxed": 4.57}, "of_which_the_images'_correction_in_r²SCAN_eV": 0.16, "to_add_for_a_free_energy_eV": {"note": "Those two gases can't be in equilibrium together. In H₂, water sets a far lower potential for O, which wasn't calculated."}}], "level_(+1/−1)_from_the_conduction_edge_eV": {"r²SCAN": 0.58, "HSE06": 0.4, "DD-PBE0": -0.1, "HISS": 0.13, "HSE06, relaxed": 0.37}, "that_level_with_the_lower_forms_one_hop_away_eV": {"r²SCAN": 0.75, "HSE06": 0.58, "DD-PBE0": 0.04, "HISS": 0.18, "HSE06, relaxed": 0.56}, "stable_charge_at_the_conduction_edge,_before_any_hop": {"r²SCAN": "+1", "HSE06": "+1", "DD-PBE0": "−1", "HISS": "+1", "HSE06, relaxed": "+1"}, "those_methods_agree_on_it": false, "formation_energy_of_this_site's_vacancy_with_no_H,_before_any_settling_elsewhere,_by_charge_eV": {"+2": {"r²SCAN": 4.19, "HSE06": 4.31, "DD-PBE0": 5.33, "HISS": 5.22, "HSE06, relaxed": 4.36}, "0": {"r²SCAN": 3.52, "HSE06": 3.35, "DD-PBE0": 3.43, "HISS": 3.74, "HSE06, relaxed": 3.34}}, "energy_of_filling_it_from_H₂,_for_each_H,_with_electrons_at_the_conduction_edge_eV": {"from charge 0 to +1": {"r²SCAN": 0.23, "HSE06": 0.45, "DD-PBE0": 0.93, "HISS": 0.59, "HSE06, relaxed": 0.49}, "from charge +2 to +1": {"r²SCAN": -0.45, "HSE06": -0.51, "DD-PBE0": -0.98, "HISS": -0.88, "HSE06, relaxed": -0.53}}, "notes": ["At charge 0, in r²SCAN, the highest filled level lies over the conduction edge or within 0.6 eV of it, so in a larger cell the band may take its electrons.", "In DD-PBE0, the other charge is the stable one after that hop."], "note_on_the_runs": "A run of rough relaxations has up to four, with the time of all and the steps of the longest.", "run_times": ["rough r²SCAN relaxations of a search, in our DFT code, 13 runs (168 atoms): 62 to 419 s each on 8 vCPUs (AMD EPYC).", "relaxations with a learned potential, and not DFT, 2 runs (168 atoms): 7 s each on one shared H100.", "rough r²SCAN relaxations of a search, in our DFT code, 27 runs (168 atoms): 130 to 2,900 s each on 4 vCPUs (AMD EPYC, Intel Xeon).", "r²SCAN relaxation and single point, in our DFT code, 4 runs (168 atoms): 262 to 512 s each on 8 vCPUs (AMD EPYC, Intel Xeon).", "single points in HSE06, DD-PBE0, HISS, with the search for lower states, in our DFT code, 2 runs (168 atoms): 46 to 48 s each on one H200.", "HSE06 relaxation and single point, in our DFT code, 2 runs (168 atoms): 26 to 27 s each on one H200.", "r²SCAN force constants by finite differences, in our DFT code, 3 runs (168 atoms): 236 to 669 s each on 8 vCPUs (AMD EPYC, Intel Xeon).", "single points in HSE06, DD-PBE0, HISS, with the search for lower states, in our DFT code, 2 runs (168 atoms): 66 to 85 s each on one H100.", "HSE06 relaxation and single point, in our DFT code, 2 runs (168 atoms): 25 to 53 s each on one H100.", "the molecule O₂ in each method, in our DFT code (2 atoms): 46 s on one H200.", "the molecule H₂ in each method, in our DFT code (2 atoms): 47 s on one H200.", "single points in r²SCAN, HSE06, DD-PBE0, HISS, with the search for lower states, in our DFT code (168 atoms): 127 s on one H200.", "single points in HSE06, with the search for lower states, in our DFT code (168 atoms): 38 s on one H200."]}